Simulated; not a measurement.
{"material": "LiLaSn2", "space_group": "Cmcm (63)", "method": "Plane-wave PAW DFT in our DFT code, on a perfect, fully ordered crystal, which may really be disordered, or stable only at another pressure or temperature. The main method, r²SCAN, relaxed it at 0 K within its space group, and searched its primitive cell for a lower electronic or magnetic state. Its Fermi surface is in r²SCAN, PBEsol, LAK (the meta-GGA of Lebeda, Aschebrock and Kümmel), HSE06 and r²SCAN with spin–orbit coupling, all from that structure and any moments, with no further search. Spin–orbit coupling is left out unless it's named. The interpolated bands were cut into sheets at a row of energies, for a thermal mean at 295 K, and Chambers's formula was summed over the electrons' semiclassical orbits on them, without magnetic breakdown. Except in any section on phonons, the scattering isn't calculated. Every state is assumed to have either the same mean free path λ or the same relaxation time, whose size then cancels from the weak-field Hall coefficient. In r²SCAN and r²SCAN with spin–orbit coupling the sheets are the program's coarser ones, since the run with the usual ones failed. The Hall tensors for assumed scattering in r²SCAN and r²SCAN with spin–orbit coupling, at 295 K, and any bands' parts of them, come instead from further runs, in which our own code summed the weak-field limit of Chambers's formula over the sheets' triangles, with no orbits. Those sheets were cut at the usual accuracy, though in r²SCAN with spin–orbit coupling without the program's optional refinement.", "definitions": "The Hall tensor R is that of E = (R B) × J, and is negative for electrons. Its mean is a third of its trace. The Hall density is 1/|eR|, from that mean, and counts the carriers only for a single round pocket. ρλ is the resistivity times an equal path, and its mean is that of the mean conductivity. The Hall mobility is the size of the mean R over the mean resistivity, so in an anisotropic metal it mixes directions. It's left out where the anisotropy is extreme, or puts it above the mobility for every choice of axes. The ballistic conductance is per area of the named plane. x lies along a, y in the plane of a and b, and z at right angles to both.", "tests": "Our tests, as shares of a Hall tensor's largest component (or of 0.5e-10 m³/C, if that is more), for assumed scattering: in the main method, finer meshes and sheets moved about 4,000 metals' tensors at 0 K by a median 0.3%, about one in 100 by over 10%, and the worst by 56%. Our own sum over the triangles stands in for the orbits where the usual sheets failed, where ρλ differs over tenfold between directions, or where the tensors at 0 and 295 K lie very far apart. In PBEsol, VASP with BoltzTraP2 repeated 131 cells of up to 8 atoms within a median 2.5% for equal paths and 5% for equal times, though a tenth were over about 20% off, and the worst 73%. The finer settings moved the mean transverse magnetoresistance at 100 T nm by a median 0.3% of itself and up to 20%, where it's over 0.001%. HSE06's k-mesh is twice as coarse as the others', and neither it nor the phonons' meshes were tested.", "lab_check": "Our Hall coefficients missed their lab check, which was fixed beforehand for equal paths. In 15 nonmagnetic compounds at room temperature, two of them silicides and none an aluminide, the main method's differed from the measured ones by a median 59%, with one sign wrong, and 5 of 14 elements' signs were wrong too. For equal times the compounds' differed by 57%, with no sign wrong. With the phonons' own scattering they differed by 39%, with no sign wrong, in the 14 that gave a value. Most of the measurements are of films or were read off figures, and three doubtful ones were left out. Other studies of three of our worst misses, which we looked for only afterwards, differ from those used by up to tenfold and lie nearer to ours, so these figures may overstate our errors up to twofold.", "series": ["Crystals in Cmcm with 2 La, 2+2 Sn and 2 X in the primitive cell: Hall coefficients"], "doubts": ["Some of these results are doubtful; see the notes after them."], "with_the_phonons'_scattering": "Its phonons weren't calculated, so its stability is unchecked too.", "Hall_coefficient_at_295_K_for_assumed_scattering_1e-10_m3_C": {"r²SCAN": {"equal_mean_free_paths": {"field along a": -29.3, "field along b": 2.04, "field along c": -19.2, "mean": -15.5}, "equal_relaxation_times": {"field along a": -19.4, "field along b": 3.7, "field along c": -15.6, "mean": -10.4}}, "PBEsol": {"equal_mean_free_paths": {"field along a": -23.6, "field along b": 2.14, "field along c": -19.2, "mean": -13.5}, "equal_relaxation_times": {"field along a": -17.3, "field along b": 2.82, "field along c": -16.5, "mean": -10.3}}, "LAK": {"equal_mean_free_paths": {"field along a": -28.8, "field along b": 1.8, "field along c": -19.8, "mean": -15.6}, "equal_relaxation_times": {"field along a": -20.9, "field along b": 3.23, "field along c": -17.1, "mean": -11.6}}, "HSE06": {"equal_mean_free_paths": {"field along a": -28.9, "field along b": 2.21, "field along c": -20.1, "mean": -15.6}, "equal_relaxation_times": {"field along a": -20.7, "field along b": 3.25, "field along c": -17.0, "mean": -11.5}}, "r²SCAN with spin–orbit coupling": {"equal_mean_free_paths": {"field along a": -30.3, "field along b": 2.21, "field along c": -20.7, "mean": -16.3}, "equal_relaxation_times": {"field along a": -18.8, "field along b": 4.32, "field along c": -15.9, "mean": -10.1}}}, "its_mean_for_equal_paths": {"sign": "All 5 methods with a value have it negative, though they share that assumption.", "range_across_methods_1e-10_m3_C": 2.8, "as_percent_of_their_mean_size": 18.0}, "from_that_mean": {"r²SCAN": {"sign": "as of electrons", "Hall_density_1e22_per_cm3": 0.403, "Hall_density_per_atom": 0.102, "Hall_mobility_for_each_nm_of_path_cm2_V_s": 4.83}, "PBEsol": {"sign": "as of electrons", "Hall_density_1e22_per_cm3": 0.462, "Hall_density_per_atom": 0.117, "Hall_mobility_for_each_nm_of_path_cm2_V_s": 4.33}, "LAK": {"sign": "as of electrons", "Hall_density_1e22_per_cm3": 0.401, "Hall_density_per_atom": 0.101, "Hall_mobility_for_each_nm_of_path_cm2_V_s": 4.81}, "HSE06": {"sign": "as of electrons", "Hall_density_1e22_per_cm3": 0.399, "Hall_density_per_atom": 0.101, "Hall_mobility_for_each_nm_of_path_cm2_V_s": 4.83}, "r²SCAN with spin–orbit coupling": {"sign": "as of electrons", "Hall_density_1e22_per_cm3": 0.384, "Hall_density_per_atom": 0.0972, "Hall_mobility_for_each_nm_of_path_cm2_V_s": 4.91}}, "by_band_in_r²SCAN_for_equal_paths": {"about": "The bands near the Fermi level, upwards in energy, but for those with next to no part. Two that a screw axis sticks together on a face of the zone count as one.", "bands": [{"percent_of_the_conductivity": 35.6, "part_of_the_mean_Hall_coefficient_1e-10_m3_C": 9.12}, {"percent_of_the_conductivity": 64.4, "part_of_the_mean_Hall_coefficient_1e-10_m3_C": -24.6}]}, "magnetoresistance": {"about": "The rise of the resistivity in a field, in % and to no finer than 0.001, for equal paths. It depends only on the field times the path. A mean is over fields and currents along x, y and z. These values have no lab check.", "transverse_mean": {"r²SCAN": {"100 T nm": 3.8, "1000 T nm": 79.0}, "PBEsol": {"100 T nm": 4.2, "1000 T nm": 87.0}, "LAK": {"100 T nm": 4.0, "1000 T nm": 82.0}, "HSE06": {"100 T nm": 3.9, "1000 T nm": 81.0}, "r²SCAN with spin–orbit coupling": {"100 T nm": 3.7, "1000 T nm": 76.0}}, "longitudinal_mean": {"r²SCAN": {"100 T nm": 3.2, "1000 T nm": 44.0}, "PBEsol": {"100 T nm": 3.3, "1000 T nm": 45.0}, "LAK": {"100 T nm": 3.2, "1000 T nm": 44.0}, "HSE06": {"100 T nm": 3.2, "1000 T nm": 45.0}, "r²SCAN with spin–orbit coupling": {"100 T nm": 2.8, "1000 T nm": 42.0}}, "in_r²SCAN_at_100_T_nm": {"field along x": {"current along x": 2.9, "current along y": 4.2, "current along z": 3.6}, "field along y": {"current along x": 4.1, "current along y": 3.7, "current along z": 4.3}, "field along z": {"current along x": 3.0, "current along y": 3.9, "current along z": 3.0}}}, "Fermi_surface": {"r²SCAN": {"rho_lambda_1e-16_ohm_m2": {"along a": 24.2, "along b": 76.4, "along c": 25.5, "mean": 32.1}, "mean_speed_1e5_m_s": 6.87, "ballistic_conductance_1e15_S_m2": {"(001)": 0.277, "(100)": 0.283, "(010)": 0.12, "(110)": 0.278, "(101)": 0.259, "(011)": 0.273, "(111)": 0.257}}, "PBEsol": {"rho_lambda_1e-16_ohm_m2": {"along a": 24.5, "along b": 72.6, "along c": 24.1, "mean": 31.2}, "mean_speed_1e5_m_s": 6.21, "ballistic_conductance_1e15_S_m2": {"(001)": 0.291, "(100)": 0.285, "(010)": 0.127, "(110)": 0.28, "(101)": 0.266, "(011)": 0.286, "(111)": 0.264}}, "LAK": {"rho_lambda_1e-16_ohm_m2": {"along a": 24.3, "along b": 74.9, "along c": 26.2, "mean": 32.4}, "mean_speed_1e5_m_s": 6.96, "ballistic_conductance_1e15_S_m2": {"(001)": 0.271, "(100)": 0.281, "(010)": 0.122, "(110)": 0.276, "(101)": 0.257, "(011)": 0.267, "(111)": 0.255}}, "HSE06": {"rho_lambda_1e-16_ohm_m2": {"along a": 24.4, "along b": 75.1, "along c": 26.0, "mean": 32.4}, "mean_speed_1e5_m_s": 7.94, "ballistic_conductance_1e15_S_m2": {"(001)": 0.273, "(100)": 0.281, "(010)": 0.121, "(110)": 0.276, "(101)": 0.257, "(011)": 0.268, "(111)": 0.255}}, "r²SCAN with spin–orbit coupling": {"rho_lambda_1e-16_ohm_m2": {"along a": 25.0, "along b": 78.8, "along c": 26.5, "mean": 33.1}, "mean_speed_1e5_m_s": 6.58, "ballistic_conductance_1e15_S_m2": {"(001)": 0.267, "(100)": 0.274, "(010)": 0.115, "(110)": 0.269, "(101)": 0.251, "(011)": 0.262, "(111)": 0.249}}}, "at_0_K": {"Hall_coefficient_1e-10_m3_C": {"r²SCAN": {"equal_mean_free_paths": {"field along a": -32.1, "field along b": 1.52, "field along c": -20.0, "mean": -16.9}, "equal_relaxation_times": {"field along a": -21.6, "field along b": 3.57, "field along c": -16.5, "mean": -11.5}}}, "largest_change_of_a_component_with_finer_meshes_and_sheets_in_r²SCAN": {"equal_mean_free_paths": {"1e-10_m3_C": 0.087, "percent_of_the_largest_component": 0.3}, "equal_relaxation_times": {"1e-10_m3_C": 0.074, "percent_of_the_largest_component": 0.3}}}, "copper_calculated_likewise": {"Hall_coefficient_at_295_K_1e-10_m3_C": {"with_the_phonons'_scattering": {"r²SCAN": -0.399, "PBEsol": -0.389, "RPBE": -0.477}, "equal_mean_free_paths": {"r²SCAN": -0.357, "PBEsol": -0.358, "LAK": -0.35, "HSE06": -0.375}, "equal_relaxation_times": {"r²SCAN": -0.452, "PBEsol": -0.453, "LAK": -0.444, "HSE06": -0.472}}, "transverse_magnetoresistance_at_100_T_nm_percent": {"r²SCAN": 0.027, "PBEsol": 0.027, "LAK": 0.027, "HSE06": 0.028}}, "structure_in_r²SCAN": {"conventional_cell": {"lengths_A": [4.6256, 19.2709, 4.5453], "angles_deg": [90.0, 90.0, 90.0]}, "primitive_vectors_A": [[2.3128, -9.6354, 0.0], [2.3128, 9.6354, 0.0], [0.0, 0.0, 4.5453]], "fractional_sites": [["Li", 0.8238, 0.1762, 0.25], ["Li", 0.1762, 0.8238, 0.75], ["La", 0.607, 0.393, 0.25], ["La", 0.393, 0.607, 0.75], ["Sn", 0.9564, 0.0436, 0.25], ["Sn", 0.0436, 0.9564, 0.75], ["Sn", 0.2505, 0.7495, 0.25], ["Sn", 0.7495, 0.2505, 0.75]]}, "notes_on_the_results": {"doubts": ["In r²SCAN its ρλ differs 3.2-fold between directions, so a polycrystal's Hall coefficient can lie far from this mean."]}, "run_times": ["r²SCAN relaxation of the crystal, with a search for lower electronic states, in our DFT code (8 atoms): 337 s on 32 vCPUs (AMD EPYC 9755).", "r²SCAN Fermi sheets at 295 K, with their orbits in a magnetic field, in our DFT code, in which at least one calculation stopped for want of memory: 98 s on 16 vCPUs (AMD EPYC).", "r²SCAN Fermi sheets at 295 K, with their orbits in a magnetic field, in our DFT code (8 atoms): 117 s on 16 vCPUs (Intel Xeon).", "r²SCAN Fermi sheets at 0 K, with their orbits in a magnetic field, in our DFT code, 2 runs (8 atoms): 64 to 153 s each on 16 vCPUs (AMD EPYC 9755, Intel Xeon).", "PBEsol Fermi sheets at 295 K, with their orbits in a magnetic field, in our DFT code (8 atoms): 206 s on 16 vCPUs (AMD EPYC).", "LAK Fermi sheets at 295 K, with their orbits in a magnetic field, in our DFT code (8 atoms): 365 s on 16 vCPUs (Intel Xeon).", "HSE06 Fermi sheets at 295 K, with their orbits in a magnetic field, in our DFT code (8 atoms): 340 s on 16 vCPUs (Intel Xeon).", "r²SCAN with spin–orbit coupling Fermi sheets at 295 K, with their orbits in a magnetic field, in our DFT code, in which at least one calculation stopped for want of memory: 245 s on 16 vCPUs (AMD EPYC).", "r²SCAN with spin–orbit coupling Fermi sheets at 295 K, with their orbits in a magnetic field, in our DFT code (8 atoms): 169 s on 16 vCPUs (Intel Xeon).", "r²SCAN Fermi sheets at 295 K, for the sum over their triangles, in our DFT code (8 atoms): 270 s on 16 vCPUs (Intel Xeon).", "r²SCAN with spin–orbit coupling Fermi sheets at 295 K, for the sum over their triangles, in our DFT code (8 atoms): 96 s on 16 vCPUs (AMD EPYC)."]}